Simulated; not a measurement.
{"formula": "In3AlSb4", "space_group": "P-43m", "property": "point defect", "of": {"defect": "Mg on Al's site"}, "method": {"name": "DD-RSH-CAM supercell at one k-point, with the atoms held where r²SCAN+rVV10 left them after a search in PBEsol, and corrected for its size", "program": "VASP 6.6.1, with our DFT code for the band gap and the permittivities, and pydefect 0.10.1 for the correction", "known_error": "Four deep acceptors' levels were 0.4 to 1.2 eV deeper than measured."}, "notes": ["Charges from +1 to −1 were calculated, in a supercell of 48 atoms whose images lie 11.1 Å apart. There, at one mean-value k-point, away from Γ, VASP relaxed six defect structures with PBEsol, and then, with r²SCAN+rVV10, the best at each charge that the defect held. A relaxation stops, often at its first step in the second functional, once it is predicted to gain under 4 meV more in the first or 8 meV in the second, and that gain is counted. One that runs out of steps may have up to 50 meV left. The size correction (after Kumagai and Oba) uses a static permittivity of 15.2.", "Only the nearest neighbours are listed, so longer bonds may be left out.", "A shallow level's depth isn't the hybrid's own, since the model takes its mass and permittivity from the study in r²SCAN.", "The remaining notes are on the crystal's structure and ground state.", "Without spin–orbit coupling, a narrow gap in r²SCAN+rVV10 of a compound of Sb, Te, Hg or Tl can be too wide as well as too narrow.", "With spin–orbit coupling a gap in r²SCAN+rVV10 is usually too narrow, so it needn't be nearer the real one than the gap without."], "caution": "Some of these results are doubtful; see the notes after them.", "structure": {"cell": {"a": 6.427}, "sites": [["In", "3c", 0, 0.5, 0.5], ["Al", "1a", 0, 0, 0], ["Sb", "4e", 0.2415, 0.2415, 0.2415]], "relaxed_in": "r²SCAN+rVV10", "starting_structure": "an ordered model of a disordered alloy, made by putting other elements into a structure from the Materials Project or the Crystallography Open Database and relaxing it with the learned potential PET-OMat"}, "values": {"host_band_gap_eV": 0.92, "stable_charges": [0, -1], "transition_levels": [{"charges": "0/-1", "above_valence_band_eV": 0.02, "below_conduction_band_eV": 0.9, "kind": "shallow acceptor"}]}, "ground_state": {"method": "r²SCAN+rVV10", "program": "our DFT code", "energy_above_hull_meV_per_atom": 6, "magnetic_order": "none"}, "notes_on_the_results": {"notes": ["VASP then ran DD-RSH-CAM on two of the defect's structures and on the perfect cell, with the atoms held. Those are the states that were stable in r²SCAN or might become so, and the hybrid hasn't tested any other charge. The valence-band top is the perfect cell's highest level, moved by r²SCAN's step from its k-point to the true top, and the gap of 0.9 eV is DD-RSH-CAM's by our DFT code. These values leave out spin–orbit coupling, which narrows the ground state's gap by 0.21 eV. DD-RSH-CAM's share of exact exchange falls from 100% at short range to 8% at long range, which is the inverse of the crystal's electronic permittivity, and is half way between at 0.4 Å.", "As the Fermi level rises through the gap, the defect's charge goes from 0 to −1. (0/−1) is shallow: no deeper state of its hole was found, and a hydrogen-like model with a calculated band mass of 0.42 free-electron masses binds it by roughly 0.024 eV. No positive state was found to be stable in the gap.", "Counting from the valence-band top, the study from r²SCAN+rVV10's energies, in HSE06's gap of 0.8 eV, has (0/−1) shallow, about 0.024 eV from the valence-band top by a hydrogen-like model.", "At a charge of −1, it has 4 Sb at 2.78 Å, where Al had 4 Sb at 2.69 Å.", "In DD-RSH-CAM some of the charge is in a band at a charge of 0, so that state is left out.", "These further numbers aren't settled. A state at a charge of 0 isn't counted, since some of the charge is in a band. If it is counted, then by DD-RSH-CAM's own states, at 0 and −1, (0/−1) lies 0.25 eV inside the valence band. The energy of so spread a hole depends on the cell. At its one k-point, the perfect crystal's highest filled level lies 0.55 eV below the valence-band top, and the hole gains up to 0.12 eV by exchange with itself.", "The remaining notes are on the crystal's structure and ground state.", "Another structure of this formula, one built by analogy with a form of In₃GaSb₄, in space group I-42m, lies 5 meV per atom below the crystal."]}, "run_times": {"this_property": ["Our DFT code, r²SCAN DFPT permittivity and Born charges with their ground state (8 atoms, 128 k-points, 128-point k-mesh for the density and further k-points of its own for the field's response): 32 s on 16 vCPUs (AMD EPYC).", "Our DFT code, RPA@r²SCAN dielectric matrix at one q-point with its ground state (8 atoms, 4 k-points, 1,108 empty bands, 150 eV screening cutoff): 18 s on 16 vCPUs (AMD EPYC).", "Our DFT code, DD-RSH-CAM single point (8 atoms, 54 k-points): 34 s on 16 vCPUs (AMD EPYC).", "Our DFT code, DD-RSH-CAM's screened stand-in single point with band energies (8 atoms, 54 k-points, bands at 2 k-points): 49 s on 16 vCPUs (AMD EPYC).", "Our DFT code, r²SCAN single point, 2 runs (8 atoms): 11 s (32 k-points) and 18 s (128 k-points) on 4 vCPUs (Intel Xeon).", "Our DFT code, r²SCAN single point with band energies, 3 runs (8 atoms, 5×5×5 k-mesh): from 14 s (bands at 4 k-points) to 20 s (bands at 36 k-points) on 4 vCPUs (Intel Xeon), summing to 49 s.", "Our DFT code, HSE06 single point with band energies (8 atoms, 54 k-points, bands at 2 k-points): 29 s on 16 vCPUs (AMD EPYC).", "Our DFT code, r²SCAN DFPT Γ-point phonons, permittivity and Born charges with their ground state (8 atoms, 128 k-points, 128-point k-mesh for the density and further k-points of its own for the field's response): 39 s on 16 vCPUs (AMD EPYC).", "pydefect, finite-size charge corrections, 6 runs: 2 to 3 s each on 4 vCPUs (Intel Xeon), summing to 14 s.", "Its runs, timed or not, include those on the perfect crystal, and the semilocal search for the defect's structures."]}}